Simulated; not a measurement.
{"formula": "GdFeO3", "space_group": "Pnma", "property": "relaxed structure and ground state", "method": {"name": "RPBE", "program": "dft", "in_general": "The crystal is relaxed with density functional theory in a plane-wave PAW code, using RPBE, a GGA functional, with spin. DFT starts from a learned potential's guess (PET-MAD or PET-OMat) where that lies near the starting structure, and from the starting structure too where the guess goes far. A few collinear magnetic orders are tried wherever a moment survives, and the relaxation keeps the starting symmetry unless such an order lowers it. All this is at 0 K, for perfectly ordered crystals, without zero-point energy, spin–orbit coupling, a Hubbard U or long-range dispersion forces."}, "values": {"volume_Å3_per_atom": 12.05, "density_g_per_cm3": 7.2, "formation_energy_eV_per_atom": -2.227, "band_gap_eV": 0.78, "least_direct_gap_eV": 0.78, "magnetic_order": "antiferromagnetic", "net_spin_moment_μB_per_formula_unit": 0.0, "largest_atomic_spin_moment_μB": 6.8}, "structure": {"cell": {"a": 5.721, "b": 7.792, "c": 5.406}, "sites": [["Gd", "4c", 0.0673, 0.25, 0.4817], ["Fe", "4a", 0, 0, 0], ["O", "4c", 0.4629, 0.25, 0.6076], ["O", "8d", 0.1963, 0.5558, 0.6973]], "relaxed_in": "RPBE", "starting_structure": "a measured one from the Crystallography Open Database", "before_relaxation": {"space_group": "Pnma", "cell": {"a": 5.609, "b": 7.669, "c": 5.349}, "sites": [["Gd", "4c", 0.0629, 0.25, 0.4846], ["Fe", "4a", 0, 0, 0], ["O", "4c", 0.4569, 0.25, 0.6116], ["O", "8d", 0.1979, 0.5521, 0.696]]}}, "measured": ["Measured at an unlisted temperature: a = 5.609 Å, b = 7.669 Å and c = 5.349 Å (Blasco et al., Journal of Solid State Chemistry 179, 898, 2006; COD 1528359). The relaxed volume is 4.7% larger. In the measured cell, the relaxed fractional coordinates put every atom within 0.04 Å of its measured place."], "notes_on_the_results": {"notes": ["Relaxed GdFeO₃: space group Pnma, 20 atoms in the primitive cell, 12.05 Å³ per atom, 7.20 g/cm³", "Neighbours: Gd has 8 O at 2.30 to 2.75 Å [1 more O at 3.24 Å]. Fe has 6 O (2 at 2.03, 2 at 2.04 and 2 at 2.08 Å) [FeO₆ octahedron]. O1 has 2 Fe at 2.04 Å (145° apart) and 2 Gd at 2.30 and 2.36 Å. O2 has 2 Fe at 2.03 and 2.08 Å (146° apart) and 3 Gd (1 at 2.35, 1 at 2.55 and 1 at 2.75 Å). The shortest Gd–Fe distance is 3.15 Å, Gd–Gd 3.80 Å and Fe–Fe 3.90 Å.", "Formation energy: −2.227 eV per atom, from ferromagnetic hcp Gd (space group P6_3/mmc), ferromagnetic bcc Fe (space group Im-3m) and O₂ molecules.", "Magnetism: undecided, since the lowest states are too close to rank with confidence. One has a net moment of 3.5 μB per formula unit, and the results here are for another, which is antiferromagnetic, with no net moment. Fe spins are opposed in all of the Fe–Fe pairs at 3.90 Å and in all at 3.94 Å. Gd spins are opposed in all of the Gd–Gd pairs at 3.80 Å and in all at 3.98 Å. The spins form (011) layers 1.0 to 1.2 Å apart, two up and two down. The pairs of Fe spins that O bridges at over 140° are Fe–O–Fe at 3.90 Å (145°) and 3.94 Å (146°), all opposed. The moments within atomic spheres, whose radii are about 0.4 of each atom's shortest bond and so grow with it, are Gd ±6.80, Fe ±3.61 μB.", "This is the lowest state found from 50 collinear starts. On one structure close to the final one, rougher runs with fewer k-points give the states these energies in meV per Gd or Fe atom, by the share of pairs that are opposed: this order (all of Fe–Fe at 3.90 Å, all at 3.94 Å, all of Gd–Gd at 3.80 Å and half of Fe–Gd at 3.15 Å), −144; all of Fe–Fe at 3.90 Å, all at 3.94 Å, none of Gd–Gd at 3.80 Å and half of Fe–Gd at 3.15 Å, −143; none of Fe–Fe at 3.90 Å, all at 3.94 Å, all of Gd–Gd at 3.80 Å and all of Fe–Gd at 3.15 Å, −100; Fe opposed to Gd (none of Fe–Fe at 3.90 Å, none at 3.94 Å, none of Gd–Gd at 3.80 Å and all of Fe–Gd at 3.15 Å), −12.6; parallel, 0. With each relaxed and with the full k-points, this state lies 124 meV per Gd or Fe atom below parallel spins. The list leaves out further states, from −98 up. In the list, the states at −12.6 and 0 are metals.", "Band gap (RPBE): 0.78 eV, direct, at the zone-boundary point k = (0, 0.5, 0.5). Here k is in the reciprocal axes of the conventional cell."]}, "run_times": {"this_calculation": ["RPBE single point, 35 runs (20 atoms, spin-polarised): from 18 s (36 k-points) to 1.7 min (72 k-points, light settings) on 4 vCPUs, summing to 27 min.", "RPBE single point, 21 runs (spin-polarised): from 11 s (20 atoms, 72 k-points, light settings) to 73 s (20 atoms, 168 k-points) on 16 vCPUs, summing to 11 min.", "RPBE relaxation, 4 runs (20 atoms, spin-polarised): from 2.0 min (72 k-points, 9 steps) to 5.6 min (180 k-points, 13 steps) on 16 vCPUs, summing to 14 min.", "RPBE single point with band energies, 2 runs (20 atoms, 180 k-points, spin-polarised): 48 s (bands at 33 k-points) and 81 s (bands at 167 k-points) on 16 vCPUs (AMD EPYC).", "Together these used 8.9 vCPU-hours."]}}